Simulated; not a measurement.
{"formula": "Ca3Ga3SbSi2O14", "space_group": "P321", "property": "surface energy and band edges", "of": {"face": "(1 1 -2 0)", "terminations": ["2 Ca, with 2 O at 0.24 Å beneath it as cut", "Ga, with 2 O at 0.52 Å beneath it as cut"]}, "method": {"name": "r²SCAN on a slab, with HSE06 for the band edges that are marked so", "program": "dft", "known_error": "We haven't tested such a face's values against measurement."}, "notes": ["The surface stress is rough: in our test on one face of a metal, it went from 0.8 to 1.9 N/m with the mesh and the thickness.", "The cut breaks 11.4 Ca–O (2.37 to 2.88 Å) and 5.7 Ga–O (1.83 to 1.86 Å) bonds per nm², for the two new faces together.", "The slab's two sides differ, so its energy and stress are their means, and any pair of numbers is in the order of the terminations.", "The slab is bare and stoichiometric. A learned potential (PET-OMat) chose its cut and starting positions, from which r²SCAN relaxed it, with its middle held. A reconstruction may have been missed.", "The values leave out spin–orbit coupling.", "The remaining notes are on the crystal's structure and ground state.", "The gap in r²SCAN is typically 20 to 30% too narrow, by our tests."], "caution": "Some of these results are doubtful; see the notes after them.", "structure": {"cell": {"a": 8.099, "c": 4.994}, "sites": [["Ca", "3e", 0.4265, 0, 0], ["Ga", "3f", 0.7467, 0, 0.5], ["Sb", "1a", 0, 0, 0], ["Si", "2d", "1/3", "2/3", 0.4512], ["O", "2d", "1/3", "2/3", 0.7712], ["O", "6g", 0.0857, 0.2256, 0.7661], ["O", "6g", 0.156, 0.68, 0.3128]], "relaxed_in": "r²SCAN", "starting_structure": "a calculated one from the Materials Cloud three-dimensional crystals database, as copied in the data set Massive Atomic Diversity", "slab": {"atoms": 115, "thickness_A": 20.2, "surface_cell": {"a": 4.99, "b": 14.03, "gamma": 90.0}}}, "values": {"mean_surface_energy_J_per_m2": 1.52, "ionisation_energy_eV": null, "electron_affinity_eV": null, "mean_tensile_surface_stress_averaged_over_directions_N_per_m": -0.6, "outer_atoms_move_out_from_slab_middle_A": [{"Ca": -0.48}, {"Ga": -0.36}]}, "ground_state": {"method": "r²SCAN", "program": "dft", "energy_above_hull_meV_per_atom": 0, "magnetic_order": "none"}, "notes_on_the_results": {"notes": ["Once relaxed, the slab seems to have an electric field inside, which tilts its levels from one face to the other. So its levels are unreliable, and aren't given as values.", "The slab has next to no gap, because its faces have states of their own or charge passes between them. Moments or a larger reconstruction could open a gap and lower the energy."]}, "run_times": {"this_property": ["The learned potential PET-OMat, first guess at the structure, which DFT may not use (23 atoms): 9 s on 4 vCPUs (Intel Xeon).", "The learned potential PET-OMat, screening and relaxations of candidate slabs, 5 runs (at most 128 atoms): from 94 s (1 face) to 7.8 min (12 faces) on 16 vCPUs, summing to 16 min.", "r²SCAN relaxation in a fixed cell, 6 runs (cell with vacuum): from 38 s (46 atoms, 8 k-points, 7 steps) to 7.0 min (115 atoms, 24 k-points, 7 steps) on 16 vCPUs, summing to 14 min.", "r²SCAN single point, 22 runs: from 31 s (46 atoms, 15 k-points, cell with vacuum) to 8.5 min (138 atoms, 36 k-points, cell with vacuum) on 16 vCPUs (AMD EPYC), summing to 76 min.", "r²SCAN single point, 7 runs: from 21 s (23 atoms, 60 k-points) to 76 s (23 atoms, 108 k-points) on 4 vCPUs (AMD EPYC), summing to 5.1 min.", "r²SCAN single point with band energies, 2 runs (bands at 22 k-points, cell with vacuum): 1.7 min (69 atoms, 15 k-points) and 12 min (115 atoms, 44 k-points) on 16 vCPUs (AMD EPYC).", "r²SCAN single point with band energies, 2 runs (23 atoms, 36 k-points, bands at 1 k-point): 17 to 19 s each on 4 vCPUs (AMD EPYC).", "HSE06 single point with band energies (23 atoms, 36 k-points, bands at 2 k-points): 45 s on 16 vCPUs (AMD EPYC).", "HSE06 single point (46 atoms, 6 k-points, cell with vacuum): 10 min on 16 vCPUs (AMD EPYC).", "HSE06 single point (69 atoms, 10 k-points, cell with vacuum): 5.9 min on 16 vCPUs (AMD EPYC).", "Together these used 37 vCPU-hours.", "These runs were for 7 cuts of its faces together."]}}